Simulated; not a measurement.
{"formula": "CsNaZnS2", "space_group": "C2/c", "property": "refractive index and optical absorption", "method": {"name": "r²SCAN+rVV10 by independent particles, moved to HSE06's gap, without excitons, local fields, phonons or spin–orbit coupling", "program": "dft", "known_error": "In our tests on 54 crystals with direct gaps over 1.2 eV, it missed the refractive index measured below the gap by 3% on average, while Abbe numbers were about a quarter too high, and absorption near the edge was often only half the measured."}, "notes": ["The onsets share the error of HSE06's gap. In our tests on 150 semiconductors to which it gave 1 to 4 eV, HSE06 missed the measured gap by 0.3 eV on average, and was up to about 1 eV too narrow in ionic ones.", "The remaining notes are on the crystal's structure and ground state.", "The gap in r²SCAN+rVV10 is typically 20 to 30% too narrow, by our tests."], "structure": {"cell": {"a": 7.601, "b": 12.242, "c": 6.324, "beta": 118.91}, "sites": [["Cs", "4e", 0, 0.1212, 0.25], ["Na", "4e", 0, 0.7569, 0.25], ["Zn", "4e", 0, 0.4969, 0.25], ["S", "8f", 0.1791, 0.3935, 0.1047]], "relaxed_in": "r²SCAN+rVV10", "starting_structure": "a calculated one, made by putting other elements into a structure from the Materials Project or the Crystallography Open Database and relaxing it with the learned potential PET-OMat"}, "values": {"refractive_index_at_long_wavelengths": 2.02, "electronic_permittivity": 4.09, "refractive_index_at_589_nm": 2.09, "refractive_index_at_589_nm_by_polarisation": {"nearly perpendicular to the bc plane": 2.06, "along b": 2.08, "at 3° from c": 2.15}, "birefringence_at_long_wavelengths": 0.082, "birefringence_at_589_nm": 0.089, "abbe_number": 19, "onset_of_direct_absorption_at_1_per_μm_eV": 3.77, "onset_above_band_gap_eV": 0.11, "onset_of_direct_absorption_at_10_per_μm_eV": 4.75, "direct_absorption_at_589_nm_per_μm": 0, "efficiency_of_an_ideal_solar_cell_0.5_μm_thick_by_direct_absorption_percent": 0.4}, "ground_state": {"method": "r²SCAN+rVV10", "program": "dft", "energy_above_hull_meV_per_atom": 0, "magnetic_order": "none"}, "notes_on_the_results": {"notes": ["Every transition is moved up by 0.54 eV, which makes the least direct gap 3.66 eV, as in HSE06. That is also its band gap.", "The transition across r²SCAN+rVV10's least direct gap, at Γ, is allowed: its Kane energy 2|p|²/m is 2.24 eV, as a mean over polarisations. Another strong transition lies only 0.12 eV higher, and isn't counted.", "Some polarisation reaches 1 per μm at 3.68 eV, and at 4.09 eV all of them do, a spread of 0.41 eV. The first polarisation lies nearly perpendicular to the bc plane and the last at 10° from c, 89° apart.", "Up to 11 eV, the mean ε₂, smoothed by 0.1 eV, has a peak of 7.0 at 6.3 eV."]}, "run_times": {"this_property": ["HSE06 single point with band energies (10 atoms, 3×3×3 k-mesh, bands at 5 k-points): 10 s on 16 vCPUs (Intel Xeon).", "r²SCAN+rVV10 single point with independent-particle optics (10 atoms, 80 k-points, 89 bands, k·p interpolation between the k-points): 72 s on 4 vCPUs (Intel Xeon).", "r²SCAN+rVV10 single point with independent-particle optics (10 atoms, 80 k-points, 1 k-point for the optics, 21 empty bands): 40 s on 4 vCPUs (Intel Xeon).", "Together these used 10 vCPU-minutes."]}}